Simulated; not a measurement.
{"formula": "Ba6Mg7H26", "space_group": "Immm", "property": "phonon spectrum", "method": {"name": "harmonic phonons by finite displacements in r²SCAN", "program": "The DFT code for the forces and phonopy 4.13 for the interpolation, with our own scripts for the force constants and sums", "known_error": "In our tests of r²SCAN on insulators without moments, the highest optical frequency at Γ, without any longitudinal shift, was typically 1.3% from the measured one (91 crystals) and the entropy at 298 K 1.2% (62), with nine in ten within about 6 and 4%, but one soft polar mode was 30% too low."}, "notes": ["The force constants are from frozen waves at 5 distinct wavevectors, on a superlattice that is at least 11 Å across.", "The LO–TO splitting is from Born charges and ε∞ found by perturbation theory with r²SCAN.", "The sums over the modes are given whether or not the crystal survives to each temperature, and leave out anharmonicity and thermal expansion.", "An instability between the calculated wavevectors could be missed, as could a weak one to a uniform strain.", "The Debye temperature is that of a Debye spectrum with the same mean frequency, and can lie far from the usual one, which rests on the sound waves.", "The dispersion's lines are in the reciprocal axes of the conventional cell, and run from Γ up to the wave that doubles the primitive cell. A point with * is interpolated, which is least sure for the lowest branches, and can make a real mode imaginary. At ζ = 0 the longitudinal modes have their shift for that direction. Only the lowest and the highest modes are listed, and … stands for the rest.", "Wavevectors q are in the reciprocal axes of the conventional cell.", "The remaining notes are on the crystal's structure and ground state.", "The gap in r²SCAN is typically 20 to 30% too narrow, by our tests."], "structure": {"cell": {"a": 5.779, "b": 11.901, "c": 14.907}, "sites": [["Ba", "4i", 0, 0, 0.144], ["Ba", "8l", 0, 0.2407, 0.3525], ["Mg", "2b", 0, 0.5, 0.5], ["Mg", "4f", 0.2546, 0.5, 0], ["Mg", "4g", 0, 0.2415, 0], ["Mg", "4j", 0.5, 0, 0.2813], ["H", "4i", 0, 0, 0.4108], ["H", "4j", 0.5, 0, 0.129], ["H", "4j", 0.5, 0, 0.4132], ["H", "8l", 0, 0.2244, 0.127], ["H", "8n", 0.2497, 0.1147, 0], ["H", "8n", 0.2645, 0.3378, 0], ["H", "16o", 0.2311, 0.3878, 0.2455]], "relaxed_in": "r²SCAN", "starting_structure": "a calculated one from the Materials Project"}, "values": {"has_imaginary_modes": false, "highest_frequency_cm-1": 1406, "optical_frequencies_at_gamma_cm-1": [37, 68, 70, 70, 73, 76, 80, 84, 85, 88, 90, 96, 97, 107, 109, 127, 145, 157, 182, 188, 189, 189, 190, 206, 207, 214, 224, 224, 237, 238, 239, 251, 252, 260, 264, 388, 394, 414, 437, 464, 505, 519, 522, 566, 577, 587, 596, 600, 615, 626, 642, 650, 659, 663, 666, 690, 698, 713, 714, 721, 737, 748, 762, 762, 764, 773, 773, 784, 787, 808, 811, 813, 824, 826, 827, 852, 854, 876, 912, 932, 948, 953, 954, 966, 972, 974, 985, 995, 1005, 1024, 1050, 1053, 1087, 1094, 1100, 1108, 1120, 1120, 1143, 1152, 1160, 1169, 1171, 1172, 1192, 1195, 1244, 1296, 1308, 1325, 1335, 1356, 1366, 1406], "frequencies_at_zone_boundary_cm-1": {"q = (0, 1/2, 1/2)": [34, 38, 50, 53, 64, 65, 74, 77, 79, 83, 84, 85, 86, 89, 90, 98, 103, 109, 128, 150, 154, 175, 180, 182, 194, 197, 205, 217, 218, 223, 226, 236, 242, 243, 245, 255, 255, 263, 394, 404, 417, 426, 463, 492, 526, 554, 571, 580, 596, 600, 607, 631, 642, 642, 650, 654, 655, 657, 698, 706, 711, 718, 731, 754, 760, 766, 770, 773, 777, 788, 793, 799, 806, 816, 820, 825, 829, 852, 856, 881, 898, 932, 934, 939, 950, 953, 972, 972, 978, 984, 1000, 1000, 1031, 1050, 1051, 1093, 1098, 1111, 1116, 1117, 1137, 1143, 1151, 1154, 1154, 1160, 1189, 1201, 1223, 1280, 1292, 1299, 1317, 1334, 1358, 1377, 1405], "q = (0, 0, 1)": [45, 56, 61, 62, 62, 68, 70, 70, 73, 79, 81, 88, 88, 90, 92, 99, 103, 107, 127, 142, 149, 182, 189, 190, 195, 198, 205, 207, 216, 220, 234, 236, 240, 243, 250, 251, 256, 256, 394, 410, 410, 433, 464, 507, 528, 541, 567, 568, 596, 596, 621, 630, 635, 642, 646, 652, 654, 680, 702, 707, 711, 723, 729, 736, 765, 769, 773, 779, 783, 789, 790, 799, 810, 817, 819, 825, 827, 836, 851, 896, 905, 925, 932, 940, 953, 957, 966, 973, 975, 986, 995, 1005, 1050, 1053, 1053, 1085, 1089, 1104, 1105, 1115, 1132, 1159, 1163, 1164, 1168, 1169, 1186, 1197, 1200, 1268, 1296, 1305, 1310, 1335, 1366, 1368, 1406], "q = (1/2, 1/2, 0)": [57, 60, 66, 66, 69, 71, 72, 77, 79, 84, 84, 85, 88, 92, 96, 99, 108, 115, 158, 166, 176, 185, 194, 201, 206, 208, 214, 217, 218, 224, 224, 229, 240, 244, 248, 255, 257, 290, 305, 378, 497, 507, 518, 524, 547, 566, 572, 575, 580, 592, 610, 638, 657, 658, 663, 666, 678, 681, 686, 702, 709, 713, 714, 731, 741, 748, 767, 768, 770, 779, 785, 803, 805, 808, 813, 851, 867, 871, 873, 891, 905, 915, 927, 935, 944, 944, 953, 958, 996, 1028, 1044, 1061, 1065, 1075, 1081, 1083, 1096, 1099, 1100, 1121, 1125, 1131, 1136, 1139, 1168, 1169, 1179, 1189, 1193, 1258, 1297, 1301, 1322, 1349, 1361, 1363, 1387], "q = (1/2, 0, 1/2)": [62, 62, 65, 67, 68, 68, 70, 70, 78, 81, 84, 86, 90, 93, 99, 102, 107, 109, 161, 169, 176, 181, 196, 199, 206, 209, 211, 214, 223, 224, 226, 226, 240, 249, 250, 251, 256, 291, 305, 378, 492, 493, 518, 526, 544, 548, 567, 589, 595, 613, 621, 644, 647, 655, 662, 666, 668, 685, 690, 691, 706, 708, 726, 737, 738, 750, 752, 765, 772, 774, 786, 802, 804, 816, 818, 847, 854, 885, 886, 889, 890, 920, 927, 930, 935, 942, 957, 963, 1008, 1035, 1038, 1038, 1062, 1084, 1089, 1090, 1095, 1095, 1113, 1125, 1128, 1131, 1134, 1142, 1142, 1162, 1165, 1184, 1214, 1278, 1280, 1309, 1315, 1352, 1356, 1365, 1388]}, "dispersion_cm-1": {"(ζ, 0, 0)": {"ζ = 0": [0, 0, 0, 37, 68, 70, 70, 73, 76, 80, 85, 85, 88, 90, 96, 97, 107, 109, "…", 1325, 1342, 1356, 1366, 1406], "ζ = 1/2*": [55, 62, 67, 67, 68, 69, 72, 79, 80, 81, 81, 86, 87, 95, 99, 104, "…", 1309, 1352, 1356, 1365, 1388], "ζ = 1": [45, 56, 61, 62, 62, 68, 70, 70, 73, 79, 81, 87, 88, 90, 92, "…", 1310, 1335, 1365, 1368, 1406]}, "(0, ζ, 0)": {"ζ = 0": [0, 0, 0, 37, 68, 70, 70, 73, 76, 80, 84, 85, 88, 90, 96, 104, 107, 109, "…", 1325, 1335, 1356, 1380, 1406], "ζ = 1/2*": [37, 40, 41, 57, 62, 67, 70, 76, 77, 84, 84, 84, 86, 90, 92, "…", 1314, 1334, 1357, 1379, 1405], "ζ = 1": [45, 56, 61, 62, 62, 68, 70, 70, 73, 79, 81, 87, 88, 90, 92, "…", 1310, 1335, 1365, 1368, 1406]}, "(0, 0, ζ)": {"ζ = 0": [0, 0, 0, 37, 68, 70, 70, 73, 76, 80, 84, 85, 88, 92, 96, 97, 107, 109, "…", 1325, 1335, 1356, 1366, 1406], "ζ = 1/2*": [30, 36, 42, 53, 66, 66, 71, 74, 76, 78, 83, 88, 88, 95, 95, "…", 1322, 1335, 1361, 1367, 1406], "ζ = 1": [45, 56, 61, 62, 62, 68, 70, 70, 73, 79, 81, 87, 88, 90, 92, "…", 1310, 1335, 1365, 1368, 1406]}}, "density_of_states": {"bin_width_cm-1": 100, "percent_of_modes": [13, 8, 11, 1, 2, 6, 9, 11, 7, 8, 7, 9, 3, 5, 0]}, "mean_frequency_cm-1": 646, "mean_frequency_by_element_cm-1": {"Ba": 87, "Mg": 246, "H": 882}, "debye_temperature_of_the_mean_frequency_K": 1239, "widest_gap_cm-1": 14, "branch_groups": [{"branches": 18, "range_cm-1": [0, 115], "kinetic_energy_percent": {"Ba": 94}}, {"branches": 20, "range_cm-1": [127, 291], "kinetic_energy_percent": {"Mg": 90}}, {"branches": 75, "range_cm-1": [305, 1325], "kinetic_energy_percent": {"H": 97}}, {"branches": 3, "range_cm-1": [1334, 1380], "kinetic_energy_percent": {"H": 99}}, {"branches": 1, "range_cm-1": [1387, 1406], "kinetic_energy_percent": {"H": 99}}], "zero_point_energy_meV_per_atom": 120.1, "vibrational_free_energy_meV_per_atom": {"50 K": 120, "100 K": 118, "200 K": 111, "298 K": 99, "600 K": 36, "1000 K": -94}, "vibrational_entropy_J_per_K_mol_atoms": {"50 K": 1.7, "100 K": 4.6, "200 K": 9.7, "298 K": 14.1, "600 K": 25.5, "1000 K": 36.4}, "isochoric_heat_capacity_J_per_K_mol_atoms": {"50 K": 3.0, "100 K": 5.7, "200 K": 9.3, "298 K": 12.8, "600 K": 19.7, "1000 K": 22.7}, "isochoric_specific_heat_at_298_K_J_per_g_K": 0.49, "mean_on_site_force_constant_N_per_m": {"Ba": 82, "Mg": 119, "H": 50}, "rms_displacement_along_one_axis_at_298_K_Å": {"Ba": 0.103, "Mg": 0.101, "H": 0.167}, "rms_displacement_along_one_axis_at_0_K_Å": {"Ba": 0.04, "Mg": 0.059, "H": 0.147}, "rms_displacement_by_axis_at_298_K_Å": {"Ba": {"a": 0.1, "b": 0.102, "c": 0.107}, "Mg": {"a": 0.093, "b": 0.101, "c": 0.11}, "H": {"a": 0.163, "b": 0.168, "c": 0.168}}}, "ground_state": {"method": "r²SCAN", "program": "dft", "energy_above_hull_meV_per_atom": 0, "magnetic_order": "none"}, "notes_on_the_results": {"notes": ["The optical frequencies at Γ are without the shift of the longitudinal modes, which takes none above the highest.", "The zone's boundary is listed only where a wave doubles the cell. The softest mode there has 89% of its kinetic energy on Ba. Ba moves furthest."]}, "run_times": {"this_property": ["r²SCAN single point (39 atoms, 24 k-points): 22 s on 4 vCPUs (AMD EPYC).", "r²SCAN single point, 159 runs: from 9 s (39 atoms, 24 k-points) to 20 s (78 atoms, 12 k-points) on 16 vCPUs (AMD EPYC), summing to 39 min.", "r²SCAN DFPT permittivity and Born charges with their ground state (39 atoms, 24 k-points, further k-points of its own for the field's response): 22 s on 16 vCPUs (AMD EPYC).", "phonopy, phonon spectrum and thermal properties from given force constants (39 atoms): 11 s on 4 vCPUs (AMD EPYC).", "phonopy, phonon density of states from given force constants (39 atoms): 5 s on 4 vCPUs (AMD EPYC).", "phonopy, phonon dispersion from given force constants (39 atoms): 2 s on 4 vCPUs (AMD EPYC).", "Together these used 11 vCPU-hours."]}}